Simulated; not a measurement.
{"formula": "CrMnB2", "space_group": "Amm2", "property": "relaxed structure and formation energy", "method": {"name": "r²SCAN", "program": "dft", "known_error": "On magnetic metals in our tests, it missed measured formation enthalpies by 0.08 eV per atom and volumes by 2% on average. Its competing phases and elements may have used any of our builds. Put on one zero, their energies agreed within 0.13 meV per atom in nine of ten, but about one magnetic run in fifty ended in another state."}, "notes": ["A learned potential took the relaxation's first steps, and DFT finished it. No distortion of lower symmetry was looked for, except any that an order of spins or orbitals brings, so the crystal may be unstable against one.", "The hull is built from a list of measured and predicted phases of these elements, in the same method. Most of those were relaxed by a learned potential and then loosely by DFT, which in a few left the potential's cell as it was.", "In our tests the cohesive energies of 22 transition metals missed by 0.4 eV per atom on average, and a compound carries its elements' errors in proportion.", "The states at the Fermi level are averaged over about 0.1 eV.", "A label such as B1 counts that element's sites, in the structure's order.", "Our list of phases has no other structure of this formula, so none was compared.", "The relaxed crystal is itself among the listed phases, one from the Materials Project.", "r²SCAN puts the magnetic metals Cr, Fe and Co too low in energy beside many of their compounds, so one that has been made can seem unstable, most of all where that element is among its competing phases. In our tests, the formation energies of CoSb, Co₂P, Zr₂Co, HfCo₂, FeGe, FeSi and Cr₃Si lay about 0.1 to 0.2 eV per atom above measured ones, but those of Pt's alloys with Cr or Fe (CrPt₃, FePt, FePt₃ and Fe₃Pt) lay about as far below.", "r²SCAN can give a metal moments that are too large, or that the real one lacks, and can choose the wrong order."], "values": {"formation_energy_eV_per_atom": -0.435, "energy_above_hull_meV_per_atom": 11, "cohesive_energy_eV_per_atom": 5.21, "band_gap_eV": 0.0, "states_at_fermi_level_per_eV_per_atom": 0.3, "unenhanced_sommerfeld_coefficient_mJ_per_K2_per_mol_of_atoms": 0.7, "density_g_per_cm3": 6.37, "volume_Å3_per_atom": 8.37, "magnetic_order": "antiferromagnetic", "kind_of_order_is_decided_in_this_method": true, "net_moment_μB_per_formula_unit": 0.0, "dimensions_of_bonding": 3, "is_polar": true, "nearest_neighbours_Å": {"B–B": 1.78, "Cr–B": 2.16, "Mn–B": 2.17}, "neighbours": {"Cr": "7 B (4 at 2.16, 2 at 2.20 and 1 at 2.25 Å), 6 Mn (2 at 2.65 and 4 at 2.66 Å) and 4 Cr (2 at 2.91 and 2 at 2.98 Å)", "Mn": "7 B (4 at 2.17, 2 at 2.21 and 1 at 2.23 Å), 6 Cr (2 at 2.65 and 4 at 2.66 Å) and 4 Mn (2 at 2.91 and 2 at 2.98 Å)", "B1": "2 B at 1.78 Å (109° apart), 4 Mn at 2.17 Å and 3 Cr (2 at 2.20 and 1 at 2.25 Å)", "B2": "2 B at 1.78 Å (109° apart), 4 Cr at 2.16 Å and 3 Mn (2 at 2.21 and 1 at 2.23 Å)"}, "lowest_mixture_of_other_formulas": [{"formula": "CrB", "space_group": "I4_1/amd", "share_of_atoms": 0.5, "formation_energy_eV_per_atom": -0.424, "structure_is_from": "the Materials Project"}, {"formula": "MnB", "space_group": "Pnma", "share_of_atoms": 0.5, "formation_energy_eV_per_atom": -0.468, "structure_is_from": "the Materials Project"}], "energy_above_that_mixture_meV_per_atom": 11}, "structure": {"cell": {"a": 2.908, "b": 2.979, "c": 7.732}, "sites": [["Cr", "2a", 0, 0, 0], ["Mn", "2b", 0.5, 0, 0.2867], ["B", "2a", 0, 0, 0.7091], ["B", "2b", 0.5, 0, 0.5757]], "relaxed_in": "r²SCAN", "before_relaxation": {"source": "a calculated one from the Materials Project", "space_group": "Amm2", "cell": {"a": 2.931, "b": 2.969, "c": 7.748}, "sites": [["Cr", "2a", 0, 0, 0], ["Mn", "2b", 0.5, 0, 0.2875], ["B", "2a", 0, 0, 0.7092], ["B", "2b", 0.5, 0, 0.5751]]}}, "notes_on_the_results": {"notes": ["The formation energy is relative to antiferromagnetic bcc Cr, antiferromagnetic δ-Mn (lower in r²SCAN than its usual form) and α-rhombohedral B.", "It has no gap, as the valence and conduction bands overlap, by at least 0.35 eV."]}, "run_times": {"relaxation_and_ground_state": ["The learned potential PET-OMat, first guess at the structure, which DFT may not use (4 atoms): 7 s on 4 vCPUs (Intel Xeon).", "r²SCAN single point, 13 runs: from 7 s (4 atoms, 1,536 k-points, spin-polarised, light settings) to 92 s (8 atoms, 1,296 k-points, spin-polarised) on 4 vCPUs, summing to 4.4 min.", "r²SCAN single point, 7 runs (spin-polarised): from 5 s (8 atoms, 720 k-points, light settings) to 81 s (16 atoms, 1,728 k-points) on 16 vCPUs (AMD EPYC), summing to 2.3 min.", "r²SCAN relaxation, 2 runs (spin-polarised): 16 s (8 atoms, 486 k-points, 8 steps) and 22 s (4 atoms, 1,200 k-points, 6 steps) on 4 vCPUs.", "r²SCAN relaxation, 3 runs (spin-polarised): from 16 s (8 atoms, 560 k-points, 7 steps) to 47 s (4 atoms, 6,318 k-points, 6 steps) on 16 vCPUs (AMD EPYC), summing to 1.7 min.", "r²SCAN relaxation (4 atoms, 6,912 k-points, spin-polarised, 6 steps): 5 s on one H100 GPU.", "r²SCAN single point, 3 runs (spin-polarised, light settings): from 12 s (8 atoms, 704 k-points) to 2.4 min (8 atoms, 640 k-points) on 4 vCPUs, summing to 3.0 min.", "r²SCAN single point with band energies (8 atoms, 1,296 k-points, bands at 914 k-points, spin-polarised): 42 s on 16 vCPUs (AMD EPYC).", "r²SCAN single point with band energies, 5 runs (8 atoms, 1,296 k-points, spin-polarised): from 41 s (bands at 25 k-points) to 87 s (bands at 1,020 k-points) on 4 vCPUs, summing to 5.6 min.", "Together these used 2.2 vCPU-hours and 5 s of an H100."]}}